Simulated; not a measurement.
{"formula": "C6H2F4", "space_group": "P2_1/c", "property": "Bader charges", "method": {"name": "r²SCAN+rVV10, with Bader's analysis of the density", "program": "our DFT code", "known_error": "In our tests on over 100 crystals, our DFT code's and VASP's mean charges of an element differed by 0.01 e in the median, and by about 0.3 e at most, in perchlorates, where our DFT code's match a calculation with all the electrons."}, "notes": ["Sites are numbered by element in the order of the structure's list, and are given only where an element's atoms differ by 0.05 e or more.", "A Bader charge is not an oxidation state: in a salt it's usually smaller, and in an alloy it also counts how the atoms share the space.", "Our own script averages the atoms' charges, and gives any maximum of the density on a bond between two like atoms of a non-metal or metalloid to those atoms.", "The remaining notes are on the crystal's structure and ground state.", "In a crystal of molecules, the gap in r²SCAN+rVV10 was typically 35 to 45% narrower than by G₀W₀ in our tests."], "structure": {"cell": {"a": 4.431, "b": 9.899, "c": 6.029, "beta": 106.06}, "sites": [["C", "4e", 0.0967, 0.1317, 0.0095], ["C", "4e", 0.1826, 0.5966, 0.6486], ["C", "4e", 0.2781, 0.0366, 0.1564], ["H", "4e", 0.3229, 0.6714, 0.7624], ["F", "4e", 0.1965, 0.2397, 0.5215], ["F", "4e", 0.4496, 0.575, 0.1963]], "relaxed_in": "r²SCAN+rVV10", "starting_structure": "a measured one from the Crystallography Open Database"}, "values": {"mean_charges_e": {"C": 0.4, "H": 0.15, "F": -0.68}, "charges_of_unlike_sites_e": {"C1": 0.56, "C2": 0.07, "C3": 0.58}, "mean_basin_volumes_Å3": {"C": 9.2, "H": 5.4, "F": 14.9}}, "ground_state": {"method": "r²SCAN+rVV10", "program": "our DFT code", "energy_above_hull_meV_per_atom": 319, "magnetic_order": "none"}, "notes_on_the_results": {"notes": ["The remaining notes are on the crystal's structure and ground state.", "Its volume ends 8% smaller than in the measured structure from which it began. The calculation leaves out thermal and zero-point expansion."]}, "run_times": {"this_property": ["Our DFT code, r²SCAN+rVV10 single point with Bader charges (24 atoms, 140 k-points): 12 s on 16 vCPUs (AMD EPYC)."]}}